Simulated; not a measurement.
{"formula": "La4SnBiSe2", "space_group": "P2/m", "property": "optical response and colour of a metal", "method": {"name": "r²SCAN+rVV10", "program": "dft", "known_error": "In our tests on 21 metals, its reflectance near 633 nm missed the measured one by 4 percentage points in the median, but by 19 to 28 in copper, TiN and AuAl₂, and in an earlier test by 38 in VN."}, "notes": ["The spectrum is that of independent particles, without local fields or spin–orbit coupling. The free electrons' damping isn't calculated, but taken as 0.1 eV. The transitions between bands are smeared by 0.1 eV, and their lifetimes, which would smooth peaks and dips, are left out.", "A reflectance is a flat surface's at normal incidence, and the colour is that of its mirror reflection in daylight. They and ε are means over polarisations. The film is free-standing and has that mean ε, and the sunlight is AM1.5G. The sphere is far smaller than the wavelength, and a value for a range is a mean over photon energy.", "r²SCAN+rVV10 misplaces the f levels of La, so the transitions from or to them are unreliable.", "The lowest plasmon is taken as the first energy at which ε₁ rises through zero with an ε₂ under 2, or under 5 if that zero is sharp. The strongest peak of energy loss can lie far higher. Over 8 eV ε₁ often grazes zero, so the plasmon can be many eV wide, and another zero could have counted. Its energy hasn't been tested against measurement."], "values": {"unscreened_plasma_energy_of_free_electrons_eV": 2.99, "polarisation_of_plasmon_and_onset": "none, as they are those of the mean ε", "lowest_plasmon_eV": 11.61, "interband_onset_eV": null, "reflectance_percent": {"450 nm": 33, "550 nm": 34, "633 nm": 33, "650 nm": 33}, "permittivity_at_633_nm": {"ε1": 7.0, "ε2": 8.3}, "interband_ε2": {"0.5 eV": 2.1, "0.75 eV": 3.7, "1 eV": 7.4, "1.25 eV": 9.3, "1.5 eV": 9.0, "2 eV": 8.2, "3 eV": 8.8, "5 eV": 7.9}, "colour_CIELAB": {"L*": 65, "a*": -3, "b*": 1, "C*": 3}, "sunlight_absorbed_by_an_opaque_piece_percent": 64, "daylight_through_a_10_nm_film_percent": 42, "width_of_hyperbolic_range_eV": 0.0, "absorption_of_a_small_sphere_in_water_um2_per_um3": {"400 to 700 nm": 14, "700 to 1350 nm": 7.0}, "mean_interband_ε2_from_800_to_2500_nm": 6.6}, "structure": {"cell": {"a": 7.708, "b": 4.519, "c": 7.834, "beta": 109.71}, "sites": [["La", "2m", 0.26, 0, 0.758], ["La", "2n", 0.2574, 0.5, 0.2485], ["Sn", "1a", 0, 0, 0], ["Bi", "1f", 0, 0.5, 0.5], ["Se", "1e", 0.5, 0.5, 0], ["Se", "1g", 0.5, 0, 0.5]], "relaxed_in": "r²SCAN+rVV10", "starting_structure": "a calculated one from the Alexandria database"}, "ground_state": {"method": "r²SCAN+rVV10", "program": "dft", "energy_above_hull_meV_per_atom": 24, "magnetic_order": "none"}, "notes_on_the_results": {"notes": ["The mean ε₁ first rises through zero at 0.73 eV, but with an ε₂ of 5.7 that is too damped to count as a plasmon. The lowest zero that is sharp, or has little loss, is the plasmon at 11.61 eV.", "Up to 8 eV, the mean ε₂ of the transitions between bands has local peaks of 9.4 at 1.4 eV, 10 at 2.4 eV and 8.2 at 5.8 eV. It is already over 1 at 0.3 eV, the lowest energy that is looked at, so no onset is given. A clear window, in which it stays under 1 just above the plasmon, is looked for only where the plasmon lies under 5 eV.", "At 633 nm, depending on the polarisation, the reflectance runs from 30 to 35%, a contrast of 5 points.", "Between 0.5 and 5 eV, a small sphere of it in water absorbs with its most prominent peak at 0.70 eV, where its cross-section for each volume is 13 μm² per μm³ and ε is −3.8 + 3.9i for the polarisation that absorbs most. By 5 eV that cross-section has risen further, to 48. The sphere's plasmon needs ε₁ near −3.5 and a small ε₂.", "From 6.15 eV to 6.65 eV, ε₁ is negative for one polarisation and positive for another, and that is the widest of several such stretches. But to count as hyperbolic it has to be larger in size than ε₂ in both, and no such range is 0.05 eV wide. Within that stretch it comes nearest at 6.44 eV, where ε is −1.2 + 7.1i along b and 0.69 + 6.7i nearly perpendicular to the bc plane."]}, "run_times": {"this_property": ["r²SCAN+rVV10 single point with independent-particle optics (8 atoms, 240 k-points, 120-point k-mesh for the optics, 171 bands, k·p interpolation between the k-points): 56 s on 16 vCPUs (AMD EPYC)."]}}